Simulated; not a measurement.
{"formula": "SrAg2AlS4", "space_group": "I222", "property": "relaxed structure and formation energy", "method": {"name": "r²SCAN", "program": "dft", "known_error": "On compounds other than oxides and halides in our tests, it missed measured formation enthalpies by 0.06 eV per atom and volumes by 1.6% on average. Its competing phases and elements may have used any of our builds. Put on one zero, their energies agreed within 0.13 meV per atom in nine of ten, but about one magnetic run in fifty ended in another state."}, "notes": ["The hull is built from a list of measured and predicted phases of these elements, in the same method. Most of those were relaxed by a learned potential and then loosely by DFT, which in a few left the potential's cell as it was.", "In our tests the cohesive energies of 22 transition metals missed by 0.4 eV per atom on average, and a compound carries its elements' errors in proportion.", "The states at the Fermi level are averaged over about 0.1 eV.", "Our list of phases has no other structure of this formula, so none was compared."], "structure": {"cell": {"a": 6.728, "b": 6.819, "c": 7.565}, "sites": [["Ag", "4i", 0, 0, 0.2944], ["Sr", "2b", 0.5, 0, 0], ["Al", "2d", 0, 0.5, 0], ["S", "8k", 0.1947, 0.3045, 0.1666]], "relaxed_in": "r²SCAN", "before_relaxation": {"source": "a calculated one from the Alexandria database", "space_group": "I222", "cell": {"a": 6.773, "b": 6.865, "c": 7.608}, "sites": [["Ag", "4i", 0, 0, 0.289], ["Sr", "2b", 0.5, 0, 0], ["Al", "2d", 0, 0.5, 0], ["S", "8k", 0.194, 0.3054, 0.1679]]}}, "values": {"formation_energy_eV_per_atom": -1.085, "energy_above_hull_meV_per_atom": 17, "cohesive_energy_eV_per_atom": 3.95, "band_gap_eV": 0.0, "states_at_fermi_level_per_eV_per_atom": 0.37, "unenhanced_sommerfeld_coefficient_mJ_per_K2_per_mol_of_atoms": 0.86, "density_g_per_cm3": 4.39, "volume_Å3_per_atom": 21.69, "magnetic_order": "none", "dimensions_of_bonding": 3, "is_polar": false, "nearest_neighbours_Å": {"Al–S": 2.25, "Ag–S": 2.47, "Sr–S": 3.14}, "neighbours": {"Ag": "4 S (2 at 2.47 and 2 at 2.64 Å) and 1 Ag at 3.11 Å [AgS₄, with angles of 92, 93, 137 and 166°]", "Sr": "8 S (4 at 3.14 and 4 at 3.18 Å) [SrS₈ triangular dodecahedron]", "Al": "4 S at 2.25 Å [AlS₄ tetrahedron]", "S": "1 Al at 2.25 Å, 2 Ag at 2.47 and 2.64 Å and 2 Sr at 3.14 and 3.18 Å"}, "shortest_distances_of_other_pairs_Å": {"Ag–Al": 3.71, "Ag–Sr": 3.75, "Sr–Al": 3.78}, "lowest_mixture_of_other_formulas": [{"formula": "SrAl2S4", "space_group": "Fddd", "share_of_atoms": 0.438, "formation_energy_eV_per_atom": -1.702, "structure_is_from": "the Materials Project"}, {"formula": "Ag2S", "space_group": "Cmcm", "share_of_atoms": 0.312, "formation_energy_eV_per_atom": -0.125, "structure_is_from": "the Materials Project"}, {"formula": "AgS2", "space_group": "Pa-3", "share_of_atoms": 0.125, "formation_energy_eV_per_atom": -0.08, "structure_is_by_analogy": true}, {"formula": "SrS", "space_group": "Fm-3m", "share_of_atoms": 0.125, "formation_energy_eV_per_atom": -2.464, "structure_is_from": "the Materials Project"}], "energy_above_that_mixture_meV_per_atom": 17}, "notes_on_the_results": {"notes": ["DFT reaches this structure both by itself and after a learned potential has taken the relaxation's first steps. No distortion of lower symmetry was looked for, except any that an order of spins or orbitals brings, so the crystal may be unstable against one.", "Through its 4 S, Ag shares edges with 4 Sr, and corners with 4 Ag (Ag–S–Ag 143°) and 4 Al. Through its 8 S, Sr shares edges with 8 Ag and 2 Al, and corners with 8 Sr and 4 Al. Through its 4 S, Al shares edges with 2 Sr, and corners with 8 Ag and 4 Sr.", "The formation energy is relative to fcc Ag, fcc Sr (ferromagnetic in r²SCAN, unlike the real metal; the moments lower that metal by about 8 meV per Sr atom), fcc Al and orthorhombic S₈.", "No lower state came from starting with parallel spins."]}, "run_times": {"relaxation_and_ground_state": ["The learned potential PET-MAD, first guess at the structure, which DFT may not use (8 atoms): 16 s on 4 vCPUs (Intel Xeon).", "r²SCAN single point, 6 runs (8 atoms): from 9 s (192 k-points, light settings) to 21 s (8×8×8 k-mesh) on 4 vCPUs (AMD EPYC), summing to 92 s.", "r²SCAN relaxation, 2 runs (8 atoms, 6×6×6 k-mesh): 12 s (6 steps) and 17 s (8 steps) on 16 vCPUs (AMD EPYC).", "r²SCAN relaxation (8 atoms, 96 k-points, 4 steps): 14 s on 4 vCPUs (AMD EPYC).", "r²SCAN single point with band energies (8 atoms, 256 k-points, bands at 244 k-points): 16 s on 16 vCPUs (AMD EPYC).", "Together these used 20 vCPU-minutes."]}}